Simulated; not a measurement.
{"formula": "Sr2NiAuP2", "space_group": "P-6m2", "property": "Bader charges", "method": {"name": "r²SCAN, with Bader's analysis of the density", "program": "our DFT code", "known_error": "In our tests on over 100 crystals, our DFT code's and VASP's mean charges of an element differed by 0.01 e in the median, and by about 0.3 e at most, in perchlorates, where our DFT code's match a calculation with all the electrons."}, "notes": ["Sites are numbered by element in the order of the structure's list, and are given only where an element's atoms differ by 0.05 e or more.", "A Bader charge is not an oxidation state: in a salt it's usually smaller, and in an alloy it also counts how the atoms share the space.", "Our own script averages the atoms' charges, and gives any maximum of the density on a bond between two like atoms of a non-metal or metalloid to those atoms.", "Electrons between the atoms, as in an electride, count as an atom's unless the density has a maximum there.", "The values leave out spin–orbit coupling."], "structure": {"cell": {"a": 4.126, "c": 8.814}, "sites": [["Sr", "2g", 0, 0, 0.2359], ["Ni", "1c", "1/3", "2/3", 0], ["Au", "1f", "2/3", "1/3", 0.5], ["P", "1d", "1/3", "2/3", 0.5], ["P", "1e", "2/3", "1/3", 0]], "relaxed_in": "r²SCAN", "starting_structure": "a calculated one from the Open Quantum Materials Database"}, "values": {"mean_charges_e": {"Sr": 1.43, "Ni": -0.25, "Au": -0.64, "P": -0.98}, "charges_of_unlike_sites_e": {"P1": -0.66, "P2": -1.3}, "mean_basin_volumes_Å3": {"Sr": 18.4, "Ni": 18.2, "Au": 25.4, "P": 24.7}}, "ground_state": {"method": "r²SCAN", "program": "our DFT code", "energy_above_hull_meV_per_atom": 68, "magnetic_order": "none"}, "run_times": {"this_property": ["Our DFT code, r²SCAN single point with Bader charges (6 atoms, 864 k-points): 17 s on 4 vCPUs (AMD EPYC)."]}}